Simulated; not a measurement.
{"formula": "KAgYBr6", "space_group": "C2", "property": "Bader charges", "method": {"name": "r²SCAN+rVV10, with Bader's analysis of the density", "program": "our DFT code", "known_error": "In our tests on over 100 crystals, our DFT code's and VASP's mean charges of an element differed by 0.01 e in the median, and by about 0.3 e at most, in perchlorates, where our DFT code's match a calculation with all the electrons."}, "notes": ["Sites are numbered by element in the order of the structure's list, and are given only where an element's atoms differ by 0.05 e or more.", "A Bader charge is not an oxidation state: in a salt it's usually smaller, and in an alloy it also counts how the atoms share the space.", "Our own script averages the atoms' charges, and gives any maximum of the density on a bond between two like atoms of a non-metal or metalloid to those atoms.", "The remaining notes are on the crystal's structure and ground state.", "Without a U, the gap in r²SCAN+rVV10 of a compound with moments on an open d shell can be several times too narrow.", "r²SCAN+rVV10 can choose the wrong magnetic order, or give one to a crystal that really has none."], "structure": {"cell": {"a": 7.454, "b": 11.746, "c": 6.976, "beta": 94.93}, "sites": [["K", "2a", 0, 0, 0], ["Ag", "2b", 0, 0.3199, 0.5], ["Y", "2b", 0, 0.6664, 0.5], ["Br", "4c", 0.1208, 0.4802, 0.7375], ["Br", "4c", 0.1845, 0.804, 0.7602], ["Br", "4c", 0.187, 0.1655, 0.7034]], "relaxed_in": "r²SCAN+rVV10", "starting_structure": "a calculated one from the Alexandria database"}, "values": {"mean_charges_e": {"K": 0.86, "Ag": 0.69, "Y": 2.09, "Br": -0.61}, "charges_of_unlike_sites_e": {"Br1": -0.55, "Br2": -0.7, "Br3": -0.57}, "mean_basin_volumes_Å3": {"K": 22.2, "Ag": 18.3, "Y": 14.8, "Br": 40.5}}, "ground_state": {"method": "r²SCAN+rVV10", "program": "our DFT code", "energy_above_hull_meV_per_atom": 53, "magnetic_order": "antiferromagnetic"}, "run_times": {"this_property": ["Our DFT code, r²SCAN+rVV10 single point with Bader charges (18 atoms, 64 k-points, spin-polarised): 55 s on 16 vCPUs (Intel Xeon)."]}}